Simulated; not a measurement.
{"formula": "Cs8Ga5H15", "space_group": "Fd-3", "property": "relaxed structure and formation energy", "method": {"name": "r²SCAN", "program": "dft", "known_error": "On compounds other than oxides and halides in our tests, it missed measured formation enthalpies by 0.06 eV per atom and volumes by 1.6% on average. Its competing phases and elements may have used any of our builds. Put on one zero, their energies agreed within 0.13 meV per atom in nine of ten, but about one magnetic run in fifty ended in another state."}, "notes": ["A learned potential took the relaxation's first steps, and DFT finished it. No distortion of lower symmetry was looked for, except any that an order of spins or orbitals brings, so the crystal may be unstable against one.", "The hull is built from a list of measured and predicted phases of these elements, in the same method. Most of those were relaxed by a learned potential and then loosely by DFT, which in a few left the potential's cell as it was.", "The formation energy leaves out zero-point energy, which matters with so much hydrogen.", "A label such as Cs1 counts that element's sites, in the structure's order.", "The formation energy is relative to bcc Cs, α-Ga and H₂ molecules.", "Our list of phases has no other structure of this formula, so none was compared.", "The gap in r²SCAN is typically 20 to 30% too narrow, by our tests."], "structure": {"origin_choice": 2, "cell": {"a": 17.268}, "sites": [["Cs", "16c", 0, 0, 0], ["Cs", "48f", 0.4496, 0.125, 0.125], ["Ga", "8a", 0.125, 0.125, 0.125], ["Ga", "32e", 0.2082, 0.2082, 0.2082], ["H", "8b", 0.625, 0.625, 0.625], ["H", "16d", 0.5, 0.5, 0.5], ["H", "96g", 0.0451, 0.0572, 0.3015]], "relaxed_in": "r²SCAN", "before_relaxation": {"source": "a measured one, of the deuterated compound, from the Crystallography Open Database", "space_group": "Fd-3", "origin_choice": 2, "cell": {"a": 17.316}, "sites": [["Cs", "16c", 0, 0, 0], ["Cs", "48f", 0.4512, 0.125, 0.125], ["Ga", "8a", 0.125, 0.125, 0.125], ["Ga", "32e", 0.2121, 0.2121, 0.2121], ["H", "8b", 0.625, 0.625, 0.625], ["H", "16d", 0.5, 0.5, 0.5], ["H", "96g", 0.0449, 0.0623, 0.3004]]}}, "values": {"formation_energy_eV_per_atom": -0.304, "energy_above_hull_meV_per_atom": 0, "cohesive_energy_eV_per_atom": 2.26, "band_gap_eV": 3.03, "gap_is_direct": true, "least_direct_gap_eV": 3.03, "density_g_per_cm3": 3.68, "volume_Å3_per_atom": 22.99, "magnetic_order": "none", "dimensions_of_bonding": 3, "is_polar": false, "nearest_neighbours_Å": {"Ga–H": 1.63, "Ga–Ga": 2.49, "Cs–H": 3.03}, "neighbours": {"Cs1": "12 H (6 at 3.53 and 6 at 3.78 Å) and 8 Ga at 3.74 Å", "Cs2": "9 H at 3.03 to 3.39 Å", "Ga1": "4 Ga at 2.49 Å [tetrahedron]", "Ga2": "3 H at 1.63 Å and 1 Ga at 2.49 Å [GaH₃, with angles of 101°]", "H1": "6 Cs at 3.03 Å", "H2": "6 Cs at 3.17 Å", "H3": "1 Ga at 1.63 Å and 5 Cs at 3.13 to 3.78 Å"}, "lowest_mixture_of_other_formulas": [{"formula": "Cs10Ga9H25", "space_group": "P6_3/mcm", "share_of_atoms": 0.524, "formation_energy_eV_per_atom": -0.304}, {"formula": "CsGaH2", "space_group": "Pnma", "share_of_atoms": 0.286, "formation_energy_eV_per_atom": -0.325, "structure_is_by_analogy": true}, {"formula": "CsH", "space_group": "Fm-3m", "share_of_atoms": 0.191, "formation_energy_eV_per_atom": -0.26, "structure_is_from": "the Materials Project"}], "energy_above_that_mixture_meV_per_atom": -2}, "measured": ["Measured at 298 K: a = 17.316 Å (Fahlquist and Noréus, Inorganic Chemistry, 2013; COD 4335221). That crystal had deuterium in place of hydrogen. The relaxed volume is 0.8% smaller. In the measured cell, the relaxed fractional coordinates put every atom within 0.12 Å of its measured place. One Ga atom's 4 nearest Ga in the measured crystal lie at a mean of 2.61 Å, and in the relaxed one the same atoms lie at a mean of 2.49 Å. Either the calculation or the measurement may be at fault, since published coordinates are often much less sure than the cell.", "Measured: volume 23.18 Å³/atom (298 K, diffraction)."], "notes_on_the_results": {"notes": ["The relaxed crystal is itself among the listed phases, and the Materials Project or the COD lists a sample in its space group.", "No moments survive from a start with parallel spins.", "The band gap is direct, at a point near k = (0.53, 0, 0). Here k is in the reciprocal axes of the conventional cell."]}, "run_times": {"relaxation_and_ground_state": ["The learned potential PET-MAD, first guess at the structure, which DFT may not use (56 atoms): 19 s on 4 vCPUs (AMD EPYC).", "r²SCAN single point (56 atoms, 2×2×2 k-mesh, spin-polarised): 13 s on 16 vCPUs (AMD EPYC).", "r²SCAN relaxation, 2 runs (56 atoms): 9 s (3×3×3 k-mesh, 2 steps) and 24 s (2×2×2 k-mesh, 9 steps) on 16 vCPUs (AMD EPYC).", "r²SCAN single point with band energies, 2 runs (56 atoms, 2×2×2 k-mesh, bands at 9 k-points): 11 to 12 s each on 16 vCPUs (AMD EPYC).", "Together these used 20 vCPU-minutes."]}}